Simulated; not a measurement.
{"formula": "CaBeTeO5", "space_group": "C2/c", "property": "effective masses", "method": {"name": "r²SCAN without spin–orbit coupling or phonons, as the bare bands' conductivity masses, averaged over each edge's carriers at 300 K", "program": "The DFT code and BoltzTraP2 26.3.1", "known_error": "In our tests against HSE06 with spin–orbit coupling, r²SCAN's mean masses were 8% off for the electrons of 12 semiconductors and 13% off for the holes of nine, which were mostly too light."}, "notes": ["A carrier's mass is the harmonic mean over directions.", "The distance to the next band is the least at one k-point, among the states within 0.1 eV of the edge.", "The remaining notes are on the crystal's structure and ground state.", "The gap in r²SCAN is typically 20 to 30% too narrow, by our tests."], "structure": {"cell": {"a": 6.517, "b": 8.62, "c": 7.132, "beta": 115.02}, "sites": [["Ca", "4e", 0, 0.3439, 0.25], ["Be", "4e", 0, 0.691, 0.25], ["Te", "4a", 0, 0, 0], ["O", "4e", 0, 0.082, 0.25], ["O", "8f", 0.1013, 0.2021, 0.615], ["O", "8f", 0.1927, 0.4356, 0.9094]], "relaxed_in": "r²SCAN", "starting_structure": "a calculated one from the Alexandria database"}, "values": {"electron_mass_mₑ": 0.62, "electron_masses_by_direction_mₑ": {"at 4° from a": 0.58, "across that direction": 0.65}, "electron_density_of_states_mass_mₑ": 0.6, "effective_density_of_conduction_states_at_300_K_per_cm3": 1.2e+19, "conduction_bottom_at": "Γ", "distance_to_the_next_conduction_band_eV": 1.85, "hole_mass_mₑ": 2.6, "hole_masses_by_direction_mₑ": {"at 11° from the normal to the bc plane": 2.0, "along b": 2.2, "at 11° from c": 5.1}, "hole_density_of_states_mass_mₑ": 2.6, "effective_density_of_valence_states_at_300_K_per_cm3": 1.1e+20, "valence_top_at": "Γ", "distance_to_the_next_valence_band_eV": 0.27}, "ground_state": {"method": "r²SCAN", "program": "dft", "energy_above_hull_meV_per_atom": 15, "magnetic_order": "none"}, "run_times": {"this_property": ["r²SCAN single point with band energies, 5 runs (16 atoms, 48 k-points): from 8 s (bands at 93 k-points) to 43 s (bands at 320 k-points) on 16 vCPUs (Intel Xeon), summing to 96 s.", "BoltzTraP2, band interpolation and Boltzmann transport (16 atoms, 4 bands, 505 irreducible k-points): 8 s on 4 vCPUs (Intel Xeon).", "Together these used 26 vCPU-minutes."]}}